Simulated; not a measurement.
{"formula": "YbMo6S8", "space_group": "R-3", "property": "surface energy and work function", "of": {"face": "(1 1 -2 0)", "termination": "half a plane of S, with half a plane of S at 1.13 Å and Mo at 1.32 Å beneath it as cut"}, "method": {"name": "r²SCAN on a slab", "program": "dft", "known_error": "In our r²SCAN tests on four faces of Fe and Ni, work functions were 0.25 to 1.0 eV too low, and Fe's mean surface energy matched measurement; other magnets' are untested."}, "notes": ["The slab was started in the crystal's magnetic order, and no other was tried at the face.", "Its f electrons can settle in other orbitals than the crystal's, which isn't checked directly. In our tests that moved a metal's surface energy by about 0.1 J/m², and made an oxide's far too high.", "The surface stress is rough: in our test on one face of a metal, it went from 0.8 to 1.9 N/m with the mesh and the thickness.", "The moments are sizes, for each element's outermost atoms, however deep those lie. Each is within a sphere whose radius is about 0.4 of its atom's shortest bond, so a change in that bond at the face changes the value by that alone.", "The cut isn't flat, but goes round some atoms.", "The cut breaks 6.7 Mo–S (2.59 Å), 6.7 Yb–S (3.03 Å) and 3.3 Mo–Mo (3.23 Å) bonds per nm², for the two new faces together.", "The slab is bare and stoichiometric. A learned potential (PET-OMat) chose its cut and starting positions, from which r²SCAN relaxed it. A reconstruction may have been missed, and no other thickness was tried.", "The values leave out spin–orbit coupling.", "The remaining notes are on the crystal's structure and ground state.", "r²SCAN binds trivalent Yb too weakly, by about 0.6 eV for each Yb atom beyond its usual error, and divalent YbCl₂ by 0.4, in our tests against measurement. It also puts Yb's filled 4f levels too high, which narrows the gap of a compound of divalent Yb or closes it.", "r²SCAN can give a metal moments that are too large, or that the real one lacks, and can choose the wrong order."], "caution": "The crystal's structure or ground state is in some doubt; see the notes after the results.", "values": {"surface_energy_J_per_m2": 0.54, "work_function_eV": 5.25, "tensile_surface_stress_averaged_over_directions_N_per_m": 1.0, "outer_atoms_move_out_from_slab_middle_A": {"S": 0.09}, "moment_within_spheres_of_topmost_atoms_μB": {"Yb": 0.33}, "their_moment_within_spheres_in_the_crystal_μB": {"Yb": 0.36}}, "structure": {"cell": {"a": 9.172, "c": 11.337}, "sites": [["Yb", "3a", 0, 0, 0], ["Mo", "18f", 0.0173, 0.1746, 0.4022], ["S", "6c", 0, 0, 0.2387], ["S", "18f", 0.0014, 0.378, 0.251]], "relaxed_in": "r²SCAN", "starting_structure": "a measured one from the Crystallography Open Database", "slab": {"atoms": 45, "thickness_A": 13.8, "surface_cell": {"a": 6.51, "b": 9.23, "gamma": 89.5}}}, "ground_state": {"method": "r²SCAN", "program": "dft", "energy_above_hull_meV_per_atom": 0, "magnetic_order": "ferromagnetic", "kind_of_order_is_decided_in_this_method": false}, "notes_on_the_results": {"notes": ["The remaining notes are on the crystal's structure and ground state.", "The magnetic order is undecided, since the lowest states are too close to rank with confidence.", "The ground state's Fermi level lies about 0.3 eV below a gap of about 1.2 eV, with 2 holes between them for every 15 atoms.", "With an open 4f shell on Yb, the crystal may really have a gap: in our tests r²SCAN left none in NaYbS₂, to which HSE06 gave 2.2 eV."]}, "run_times": {"this_property": ["The learned potential PET-OMat, first guess at the structure, which DFT may not use (15 atoms): 7 s on 4 vCPUs (AMD EPYC).", "The learned potential PET-OMat, screening and relaxations of candidate slabs, 3 runs (at most 96 atoms): from 93 s (1 face) to 6.4 min (15 faces) on 16 vCPUs, summing to 9.7 min.", "r²SCAN relaxation in a fixed cell, 3 runs (spin-polarised, cell with vacuum): from 3.0 min (45 atoms, 24 k-points, 5 steps) to 4.7 min (45 atoms, 24 k-points, 9 steps) on 16 vCPUs (AMD EPYC), summing to 12 min.", "r²SCAN single point, 6 runs (spin-polarised): from 1.9 min (15 atoms, 810 k-points) to 4.8 min (60 atoms, 45 k-points, cell with vacuum) on 16 vCPUs (AMD EPYC), summing to 19 min.", "Together these used 11 vCPU-hours.", "These runs were for 3 cuts of its faces together."]}}